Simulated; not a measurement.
{"formula": "CaC2", "space_group": "I4/mmm", "property": "spin–orbit splittings at the band edges", "method": {"name": "r²SCAN with spin–orbit coupling", "program": "dft", "known_error": "In our tests on 11 semiconductors with no atom heavier than tellurium, r²SCAN's split-off energies were typically 5% under the measured ones (in Carrier and Wei, arXiv:cond-mat/0403409), while its gaps are usually too narrow, and its spin splittings have had only one test against measurement (Sakano et al., arXiv:1205.3005)."}, "notes": ["The bands, and so the gap, were made self-consistent with spin–orbit coupling, with no atom moved.", "The crystal has an inversion, which with time reversal keeps every level twofold, so no band's spins are split.", "Coordinates of k are in the reciprocal axes of the conventional cell.", "The remaining notes are on the crystal's structure and ground state.", "The gap in r²SCAN is typically 20 to 30% too narrow, by our tests."], "structure": {"cell": {"a": 3.867, "c": 6.392}, "sites": [["Ca", "2a", 0, 0, 0], ["C", "4e", 0, 0, 0.4021]], "relaxed_in": "r²SCAN", "starting_structure": "a calculated one from the Materials Project"}, "values": {"r²SCAN_gap_without_the_coupling_eV": 1.66, "r²SCAN_gap_with_the_coupling_eV": 1.66, "valence_top_at": "near k = (0, 0, 0.85)", "conduction_bottom_at": "zone-boundary point k = (0.5, 0.5, 0)", "valence_spin_splitting_meV": 0, "valence_spin_splitting_coefficient_α_eV_Å": 0, "conduction_spin_splitting_meV": 0, "conduction_spin_splitting_coefficient_α_eV_Å": 0}, "ground_state": {"method": "r²SCAN", "program": "dft", "energy_above_hull_meV_per_atom": 94, "magnetic_order": "none"}, "notes_on_the_results": {"notes": ["Without the coupling, neither edge is a threefold level that lies clear of the other bands, so no split-off energy is given."]}, "run_times": {"this_property": ["r²SCAN+SOC single point with band energies (3 atoms, 200 k-points, with a search for the band edges): 9 s on 4 vCPUs (AMD EPYC)."]}}